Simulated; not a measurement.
{"formula": "Cu(IO3)2·2H2O", "space_group": "P2_1/c", "property": "altermagnetism and spin splitting", "method": {"name": "r²SCAN+rVV10", "program": "dft", "known_error": "Its classing of a given order agreed with a second analysis for all 137 antiferromagnets in our tests, and r²SCAN overstated the largest splitting by 40% in the one metal that we set against photoemission (Yang et al., arXiv:2405.12575)."}, "notes": ["These values belong to the calculated collinear order, which may well not be the real one, and another order would have others.", "A mean splitting is over a k-mesh with points where symmetry allows no splitting, which in our tests made it typically 5% too low, and can hide most of a small one.", "The remaining notes are on the crystal's structure and ground state.", "Without a U, the gap in r²SCAN+rVV10 of a compound with moments on an open d shell can be several times too narrow.", "r²SCAN+rVV10 can choose the wrong magnetic order, or give one to a crystal that really has none."], "caution": "The crystal's structure or ground state is in some doubt; see the notes after the results.", "structure": {"cell": {"a": 6.658, "b": 4.66, "c": 11.198, "beta": 103.77}, "sites": [["Cu", "2a", 0, 0, 0], ["H", "4e", 0.1818, 0.0803, 0.428], ["H", "4e", 0.3432, 0.2344, 0.54], ["I", "4e", 0.2612, 0.6243, 0.2666], ["O", "4e", 0.0704, 0.6945, 0.8348], ["O", "4e", 0.2113, 0.7131, 0.6148], ["O", "4e", 0.2245, 0.2317, 0.9676], ["O", "4e", 0.4781, 0.6511, 0.8408]], "relaxed_in": "r²SCAN+rVV10", "starting_structure": "a measured one from the Crystallography Open Database"}, "values": {"is_altermagnet": true, "largest_spin_moment_within_a_sphere_μB": 0.72, "wave_type": "d", "mean_splitting_in_the_top_1_eV_of_filled_states_eV": 0.023, "mean_splitting_in_the_bottom_1_eV_of_empty_states_eV": 0.013, "largest_splitting_in_those_filled_states_eV": 0.141, "is_clearly_below_other_sorts_of_order": false, "best_other_order_less_best_altermagnet_meV_per_magnetic_atom": null}, "ground_state": {"method": "r²SCAN+rVV10", "program": "dft", "energy_above_hull_meV_per_atom": 0, "magnetic_order": "antiferromagnetic", "kind_of_order_is_decided_in_this_method": false}, "notes_on_the_results": {"notes": ["In the calculated order, spins are parallel out to 4.66 Å, and opposed in all of the Cu–Cu pairs at 6.06 Å and in none at 6.66 Å. The real crystal's pattern can be another.", "It is an altermagnet, of d-wave type. No translation or inversion takes one spin's atoms to the other's, but a twofold screw rotation does. So the two spins' bands are split, with a sign that changes across two surfaces through Γ. Of the orders that were searched, the best that isn't an altermagnet came out no higher than it. That compares the best order of each sort on the structure and k-points of the search's rougher runs, and so leaves out what each gains by relaxing. An order that alternates from cell to cell is no altermagnet. For each of the 7 distinct ways to double the cell, the one that is most like this order was also run, with no atom moved from this order's own relaxed structure. The lowest of those, which alternates across the (1 0 −1) planes, lies within 0.5 meV per Cu of it, which is too close to rank.", "The splittings leave out spin–orbit coupling, and are between each band and the same band of the other spin at its k-point. The largest splitting found in the top 1 eV of the filled states is 0.14 eV, between −1.14 and −1.00 eV from the valence top, at a point near k = (0.4, 0.2, −0.33). Bands are paired in order of energy, which understates a splitting where they cross. Here k is in the reciprocal axes of the conventional cell.", "The remaining notes are on the crystal's structure and ground state.", "The magnetic order is undecided, since the lowest states are too close to rank with confidence.", "The gap depends on the order: in r²SCAN+rVV10 and on the same k-points, another state, with a net moment of 1.0 μB per formula unit, has a gap that is 0.09 eV narrower."]}, "run_times": {"this_property": ["r²SCAN+rVV10 single point, 8 runs (spin-polarised): from 20 s (30 atoms, 64 k-points) to 45 s (60 atoms, 32 k-points) on 16 vCPUs (AMD EPYC), summing to 4.3 min."]}}